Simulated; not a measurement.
{"formula": "RhGa2Al", "space_group": "Cmcm", "property": "orbital make-up of the electronic states", "method": {"name": "r²SCAN, with Löwdin's projections of the states", "program": "our DFT code", "known_error": "In our tests on 61 crystals, our DFT code and VASP agreed within 0.05 eV on a centre and 1 point on a share nine times in ten, but another choice of orbitals often changes a share by 10 to 60% of itself, and typically moves a centre by 0.1 eV, or by 0.3 for an early metal's d and 0.7 for a metal's p."}, "notes": ["Our DFT code projects the states on free atoms' orbitals, made orthogonal by Löwdin's method, and our own script averages over energy, so counts and shares are approximate.", "A shell's centre is the mean energy of the middle 80% of its filled states, over all its element's atoms, and its marks are the means around their 10% and 90% points. Its count includes its share of the bonds, so a formally empty shell has one too.", "Energies are from the Fermi level, and states are counted down to −12 eV, or −17 for Ga 4s, Ga 4p and Al 3p. A shell may have gaps between its marks, so its centre is a mean and needn't be a level. Weight in a distant band can pull a mark far out, and the centre too.", "Densities of states are of both spins, and are converged to about 5%, except beside narrow peaks and in dips. Those at the Fermi level are averaged over about 0.1 eV, so beside a steep edge they take in its tail.", "The rest of the states lies in shells that aren't named, such as most elements' outer s, or in no orbital, as between the atoms. Most metals' empty p shells aren't projected on, so their neighbours' counts and shares take in part of that weight."], "values": {"filled_shells": {"Rh 4d": {"electrons_per_atom": 8.4, "centre_eV": -3.24, "lower_mark_eV": -5.3, "upper_mark_eV": -1.5}, "Ga 4s": {"electrons_per_atom": 1.0, "centre_eV": -6.88, "lower_mark_eV": -10.5, "upper_mark_eV": -2.4}, "Ga 4p": {"electrons_per_atom": 2.1, "centre_eV": -4.26, "lower_mark_eV": -9.0, "upper_mark_eV": -0.9}, "Al 3p": {"electrons_per_atom": 1.8, "centre_eV": -4.64, "lower_mark_eV": -9.5, "upper_mark_eV": -1.3}}, "states_at_the_fermi_level_per_eV_per_atom": 0.28, "mean_states_per_eV_per_atom_in_ranges_from_the_fermi_level": {"−1.5 to 0 eV": 0.33, "−0.3 to 0 eV": 0.31, "0 to 0.3 eV": 0.24, "0 to 1.5 eV": 0.22}, "shares_at_the_fermi_level_percent": {"Rh 4d": 34, "Ga 4p": 32, "Al 3p": 12, "Ga 4s": 6, "the rest": 16}, "states_at_the_fermi_level_per_eV_per_atom_of_its_element": {"Rh 4d": 0.37, "Ga 4s": 0.034, "Ga 4p": 0.18, "Al 3p": 0.14}}, "structure": {"cell": {"a": 3.128, "b": 9.219, "c": 8.386}, "sites": [["Rh", "4c", 0, 0.2371, 0.25], ["Ga", "8f", 0, 0.3655, 0.5345], ["Al", "4c", 0, 0.9572, 0.25]], "relaxed_in": "r²SCAN", "starting_structure": "a calculated one from the Alexandria database"}, "ground_state": {"method": "r²SCAN", "program": "our DFT code", "energy_above_hull_meV_per_atom": 69, "magnetic_order": "none"}, "notes_on_the_results": {"notes": ["Within 1.5 eV of the Fermi level the density of states, per eV and atom and averaged over about 0.1 eV, is highest (0.46) at −0.90 eV. It stays above half of that from −1.23 to +0.18 eV. Within 1.5 eV of the Fermi level it is lowest (0.18) at +0.50 eV."]}, "run_times": {"this_property": ["Our DFT code, r²SCAN single point with density of states (8 atoms, 720 k-points, 3,872-point k-mesh for the density of states): 23 s on 16 vCPUs (AMD EPYC)."]}}